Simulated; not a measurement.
{"material": "amorphous Al₀.₆Ti₀.₄O₁.₂₄N₀.₃₁ on GaN", "family": "amorphous insulators on GaN and silicon carbide", "design": {"channel": "GaN", "host": "Al", "guest": "Ti", "share": 0.4, "nitrogen": 0.2}, "what": "one cell of amorphous Al₀.₆Ti₀.₄O₁.₂₄N₀.₃₁", "formula": "Al27Ti18N13O57", "method": "Quenched from the melt with the learned potential PET-MAD, which also gave the vibrations, and relaxed with its cell in r²SCAN (our DFT code). The gap with vibrations is from one snapshot, so its difference from the gap at rest is noisy. A gap is at Γ. It passes over one filled level for every 20 anions, and up to as many empty ones that are spread over fewer than ten atoms. The optical permittivity is from r²SCAN in VASP.", "check_against_measurements": {"summary": "Barriers for holes were compared with 18 photoemission values from three groups, mostly of simple oxides on GaN. A change of insulator within one group's values was 0.63 eV off, against 1.03 eV for predicting no change, but among the metal oxides alone it was hardly better than predicting no change. Barriers for electrons failed the same check (1.6 eV off, no better than no change), and oxynitrides, the interface's own dipole and the other properties are unchecked.", "properties": {"barrier for holes": {"bar": "missed, with an error in a change of 0.63 eV, where 0.5 was allowed and predicting no change gives 1.03", "least_change_taken_as_resolved": "0.65 eV"}}, "failed": {"barrier for electrons": "an error in a change of 1.63 eV, against a bar of 0.50 and 1.60 for predicting no change"}}, "known_limit": "Against 12 measured cases on GaN and SiC, ten of this method's conduction edges were within about 0.8 eV, as often high as low. MgO's was about 3 eV too low, and that of an oxide of Al and Ti 1.5 eV too high. So a change in the barrier for electrons between insulators was no better than predicting none.", "caveats": ["By our own rule, a cell is partly crystallised if its cations' strongest Bragg peak is over half a perfect crystal's. Glassy ones have 0.15 to 0.4 of it, and some lie between.", "The hybrid's gaps of these glasses can miss those of real films by about 2 eV either way. Silica's is 9.9 eV against a measured 8.9 (Afanas'ev and Stesmans, 2000), and MgO's barriers on GaN are 2.3 eV for holes and 0.1 for electrons, against a measured 1.2 and 2.8 (Supardan and colleagues, 2019)."], "quench_ps": 14.4, "partly_crystallised": false, "density_g_cm3": 3.164, "optical_permittivity_zz": 4.07, "gap_ev": {"r2scan": 3.044, "hse06": 4.17, "dielectric_dependent_pbe0": 4.901, "dielectric_dependent_pbe0_with_vibrations": 4.614}, "cations": {"Al": {"anions_around": 4.296, "median_bond_angstrom": 1.823}, "Ti": {"anions_around": 5.167, "median_bond_angstrom": 1.942}}, "largest_force_left_ev_angstrom": 0.057, "structure_from_learned_potential": {"lattice_angstrom": [[11.244, 0.0, 0.0], [0.0, 11.244, 0.0], [0.0, 0.0, 11.244]], "sites_fractional": [["N", 0.9765, 0.349, 0.7676], ["Ti", 0.8474, 0.706, 0.112], ["Ti", 0.8997, 0.116, 0.5175], ["O", 0.2283, 0.576, 0.0528], ["O", 0.6783, 0.287, 0.7908], ["N", 0.4566, 0.0753, 0.52], ["O", 0.332, 0.6972, 0.9045], ["Al", 0.9125, 0.9953, 0.7618], ["O", 0.9058, 0.5444, 0.1695], ["O", 0.6101, 0.1933, 0.2818], ["N", 0.237, 0.1237, 0.9577], ["O", 0.0109, 0.2204, 0.548], ["O", 0.8685, 0.8461, 0.7665], ["O", 0.7055, 0.6182, 0.0848], ["O", 0.0336, 0.805, 0.5978], ["Ti", 0.203, 0.5369, 0.8842], ["Ti", 0.1009, 0.0932, 0.0546], ["O", 0.8148, 0.7828, 0.2418], ["O", 0.1208, 0.0882, 0.2218], ["Ti", 0.6985, 0.9068, 0.2417], ["Al", 0.6472, 0.3643, 0.6425], ["Al", 0.1048, 0.4649, 0.3793], ["Ti", 0.0832, 0.3152, 0.8843], ["Ti", 0.7681, 0.4395, 0.1268], ["Al", 0.519, 0.0168, 0.0632], ["O", 0.0148, 0.7043, 0.071], ["Al", 0.2279, 0.5523, 0.5849], ["Al", 0.7666, 0.7551, 0.8549], ["Al", 0.8168, 0.9877, 0.0133], ["O", 0.6527, 0.0137, 0.9774], ["N", 0.6094, 0.7832, 0.8493], ["O", 0.2214, 0.6839, 0.498], ["O", 0.8117, 0.8243, 0.9978], ["O", 0.5329, 0.5201, 0.8915], ["N", 0.8518, 0.6218, 0.8087], ["Al", 0.3529, 0.2213, 0.0218], ["O", 0.3031, 0.674, 0.2337], ["O", 0.3885, 0.8493, 0.4291], ["O", 0.4368, 0.9763, 0.9248], ["Ti", 0.2712, 0.482, 0.1986], ["O", 0.3383, 0.3352, 0.1312], ["Al", 0.2804, 0.7509, 0.7644], ["N", 0.7922, 0.0291, 0.1734], ["O", 0.2236, 0.8443, 0.0539], ["Al", 0.6662, 0.6018, 0.4073], ["N", 0.2437, 0.3851, 0.8438], ["N", 0.5995, 0.3991, 0.1021], ["O", 0.0323, 0.6172, 0.3716], ["Ti", 0.803, 0.5649, 0.6329], ["Al", 0.5409, 0.8136, 0.408], ["Al", 0.5772, 0.9373, 0.8578], ["Al", 0.4222, 0.4482, 0.4179], ["O", 0.603, 0.0525, 0.7503], ["O", 0.7801, 0.425, 0.9574], ["O", 0.4626, 0.4828, 0.2556], ["Ti", 0.2566, 0.7551, 0.363], ["O", 0.9562, 0.4099, 0.4079], ["Al", 0.734, 0.1416, 0.7833], ["Al", 0.9804, 0.7229, 0.7421], ["O", 0.0028, 0.9629, 0.0094], ["O", 0.1372, 0.8495, 0.3105], ["O", 0.376, 0.5093, 0.5638], ["Ti", 0.604, 0.3875, 0.9272], ["N", 0.8157, 0.636, 0.4704], ["O", 0.4597, 0.1517, 0.115], ["Al", 0.5418, 0.1824, 0.4256], ["Al", 0.3482, 0.9592, 0.5456], ["O", 0.4601, 0.2864, 0.9206], ["O", 0.5679, 0.4936, 0.4699], ["O", 0.6247, 0.2312, 0.5517], ["O", 0.1313, 0.4404, 0.5423], ["O", 0.4814, 0.3295, 0.6785], ["Ti", 0.5061, 0.1525, 0.6535], ["O", 0.582, 0.6972, 0.3003], ["Al", 0.0559, 0.5472, 0.0978], ["O", 0.02, 0.2213, 0.0092], ["Ti", 0.4925, 0.3096, 0.2062], ["O", 0.647, 0.9261, 0.3908], ["O", 0.0988, 0.7707, 0.8414], ["Ti", 0.5627, 0.5935, 0.1666], ["O", 0.4438, 0.2958, 0.3745], ["O", 0.2707, 0.472, 0.3693], ["O", 0.1991, 0.99, 0.4984], ["Ti", 0.9773, 0.3754, 0.5912], ["N", 0.285, 0.909, 0.7051], ["Al", 0.311, 0.0293, 0.8373], ["O", 0.7286, 0.5045, 0.2911], ["N", 0.8086, 0.407, 0.6047], ["Al", 0.374, 0.3067, 0.7882], ["O", 0.2072, 0.6104, 0.7283], ["Al", 0.0841, 0.824, 0.9918], ["O", 0.5531, 0.9107, 0.1699], ["O", 0.3591, 0.1518, 0.7458], ["O", 0.0535, 0.0254, 0.7187], ["O", 0.8209, 0.0841, 0.6606], ["O", 0.8396, 0.0724, 0.8791], ["Al", 0.4933, 0.6753, 0.8803], ["Al", 0.9768, 0.6889, 0.4998], ["Ti", 0.7727, 0.1742, 0.2492], ["Al", 0.3104, 0.7169, 0.0687], ["O", 0.979, 0.5957, 0.6296], ["Al", 0.9008, 0.4731, 0.8603], ["O", 0.8131, 0.1789, 0.4024], ["N", 0.0489, 0.4811, 0.943], ["Ti", 0.5111, 0.599, 0.6119], ["O", 0.9659, 0.9949, 0.4301], ["O", 0.4283, 0.6882, 0.7167], ["O", 0.6349, 0.5261, 0.6866], ["Ti", 0.106, 0.9979, 0.3544], ["Al", 0.8844, 0.5343, 0.344], ["O", 0.8301, 0.2979, 0.1661], ["N", 0.1187, 0.4482, 0.212], ["Al", 0.1305, 0.9271, 0.6332], ["O", 0.5822, 0.7152, 0.5213], ["O", 0.4696, 0.6742, 0.0665]]}, "structure_after_r2scan": {"lattice_angstrom": [[11.453, -0.084, 0.051], [-0.084, 10.82, -0.121], [0.051, -0.121, 11.37]], "sites_fractional": [["N", 0.9873, 0.3432, 0.7659], ["Ti", 0.8499, 0.7108, 0.1184], ["Ti", 0.8962, 0.1072, 0.5124], ["O", 0.2261, 0.581, 0.0498], ["O", 0.6827, 0.2826, 0.7901], ["N", 0.4467, 0.0757, 0.5196], ["O", 0.3364, 0.6994, 0.8982], ["Al", 0.9207, 0.9967, 0.7698], ["O", 0.9046, 0.5412, 0.181], ["O", 0.6002, 0.199, 0.2844], ["N", 0.233, 0.1269, 0.9545], ["O", 0.0083, 0.2157, 0.5405], ["O", 0.8733, 0.8425, 0.7748], ["O", 0.7093, 0.6173, 0.0889], ["O", 0.0323, 0.8046, 0.6091], ["Ti", 0.1918, 0.5457, 0.8855], ["Ti", 0.1039, 0.0903, 0.0593], ["O", 0.8119, 0.7897, 0.2455], ["O", 0.1231, 0.0894, 0.2251], ["Ti", 0.6822, 0.9028, 0.2351], ["Al", 0.6508, 0.3579, 0.6487], ["Al", 0.1083, 0.4737, 0.382], ["Ti", 0.0905, 0.3052, 0.8872], ["Ti", 0.7634, 0.4363, 0.1224], ["Al", 0.512, 0.0167, 0.0544], ["O", 0.0145, 0.7055, 0.0849], ["Al", 0.2388, 0.5492, 0.5833], ["Al", 0.7685, 0.7502, 0.8582], ["Al", 0.7966, 0.9933, 0.0112], ["O", 0.6439, 0.024, 0.9689], ["N", 0.6151, 0.7792, 0.8503], ["O", 0.2519, 0.7014, 0.5309], ["O", 0.8089, 0.8249, 0.0013], ["O", 0.5454, 0.5148, 0.8828], ["N", 0.8501, 0.6105, 0.8057], ["Al", 0.3481, 0.2243, 0.0215], ["O", 0.3084, 0.6853, 0.2233], ["O", 0.3803, 0.847, 0.4219], ["O", 0.4346, 0.9741, 0.917], ["Ti", 0.2755, 0.499, 0.1938], ["O", 0.3362, 0.3418, 0.1304], ["Al", 0.2976, 0.7431, 0.7493], ["N", 0.776, 0.0312, 0.1694], ["O", 0.2247, 0.8522, 0.0462], ["Al", 0.6686, 0.6188, 0.4019], ["N", 0.2439, 0.3878, 0.851], ["N", 0.5981, 0.3958, 0.1007], ["O", 0.0772, 0.6416, 0.3932], ["Ti", 0.8059, 0.5595, 0.631], ["Al", 0.529, 0.8233, 0.4056], ["Al", 0.5738, 0.936, 0.8504], ["Al", 0.419, 0.4582, 0.4119], ["O", 0.604, 0.0453, 0.7392], ["O", 0.7827, 0.4143, 0.9599], ["O", 0.4581, 0.4883, 0.2512], ["Ti", 0.2389, 0.7223, 0.3709], ["O", 0.9627, 0.42, 0.4062], ["Al", 0.735, 0.1319, 0.7778], ["Al", 0.9793, 0.7158, 0.747], ["O", 0.0094, 0.9613, 0.0079], ["O", 0.1529, 0.8506, 0.3155], ["O", 0.382, 0.4967, 0.5648], ["Ti", 0.604, 0.3778, 0.9254], ["N", 0.8231, 0.6342, 0.4639], ["O", 0.4512, 0.1517, 0.1138], ["Al", 0.5289, 0.1848, 0.4249], ["Al", 0.3385, 0.952, 0.54], ["O", 0.458, 0.2849, 0.9226], ["O", 0.5611, 0.5109, 0.454], ["O", 0.6158, 0.233, 0.5476], ["O", 0.1392, 0.435, 0.5366], ["O", 0.4886, 0.3305, 0.6899], ["Ti", 0.5005, 0.1491, 0.6531], ["O", 0.5863, 0.7103, 0.2936], ["Al", 0.0518, 0.5425, 0.105], ["O", 0.0229, 0.2209, 0.0132], ["Ti", 0.487, 0.3104, 0.2047], ["O", 0.6302, 0.9439, 0.3785], ["O", 0.0885, 0.741, 0.8559], ["Ti", 0.5621, 0.5949, 0.1613], ["O", 0.4308, 0.299, 0.3715], ["O", 0.275, 0.518, 0.3721], ["O", 0.1931, 0.997, 0.5072], ["Ti", 0.9854, 0.3751, 0.5994], ["N", 0.284, 0.9066, 0.7049], ["Al", 0.3068, 0.0261, 0.8361], ["O", 0.7187, 0.5016, 0.2909], ["N", 0.8141, 0.3963, 0.6086], ["Al", 0.3751, 0.3116, 0.7923], ["O", 0.2138, 0.6021, 0.7279], ["Al", 0.0856, 0.8187, 0.9953], ["O", 0.5466, 0.9052, 0.1536], ["O", 0.3594, 0.1518, 0.7471], ["O", 0.0626, 0.0273, 0.7377], ["O", 0.8304, 0.0759, 0.6625], ["O", 0.8367, 0.0735, 0.8808], ["Al", 0.4956, 0.6718, 0.8786], ["Al", 0.9782, 0.6904, 0.5033], ["Ti", 0.7605, 0.1764, 0.2557], ["Al", 0.3141, 0.7254, 0.0636], ["O", 0.978, 0.586, 0.626], ["Al", 0.9028, 0.4623, 0.8627], ["O", 0.806, 0.1737, 0.4057], ["N", 0.0445, 0.476, 0.9499], ["Ti", 0.5168, 0.5999, 0.6005], ["O", 0.9665, 0.9844, 0.4263], ["O", 0.4401, 0.6853, 0.7153], ["O", 0.6402, 0.5269, 0.6694], ["Ti", 0.1108, 0.9994, 0.3587], ["Al", 0.8656, 0.516, 0.3418], ["O", 0.8296, 0.2991, 0.1769], ["N", 0.1271, 0.4571, 0.2191], ["Al", 0.1324, 0.9297, 0.6405], ["O", 0.5864, 0.7297, 0.5161], ["O", 0.4707, 0.668, 0.0575]]}, "run_times": ["r²SCAN and HSE06 on the channel's crystal in our DFT code (4 atoms): 11 s on 16 vCPUs (Intel Xeon).", "melt, quench and vibrations of the glass with PET-MAD, 6 runs (115 atoms): 2,244 to 2,670 s each on 4 vCPUs (AMD EPYC).", "r²SCAN relaxation of the glass in our DFT code, 6 runs (115 atoms): 169 to 391 s each on 16 vCPUs (AMD EPYC, Intel Xeon).", "levels of the glass in our DFT code, once with HSE06 and twice with dielectric-dependent PBE0, 6 runs (115 atoms): 301 to 462 s each on 16 vCPUs (AMD EPYC, Intel Xeon).", "melt and quench of the insulator on the channel with PET-MAD, 10 runs (303 atoms): 858 to 2,095 s each on 16 vCPUs (AMD EPYC, Intel Xeon).", "r²SCAN relaxation of the stack in our DFT code, 10 runs (393 atoms): 319 to 737 s each on 16 vCPUs (AMD EPYC, Intel Xeon)."]}